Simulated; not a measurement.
{"formula": "K4FeP2S8", "space_group": "P-1", "property": "effective masses", "method": {"name": "r²SCAN+rVV10 without spin–orbit coupling or phonons, as the bare bands' conductivity masses, averaged over each edge's carriers at 300 K", "program": "The DFT code and BoltzTraP2 26.3.1"}, "notes": ["A carrier's mass is the harmonic mean over directions.", "The distance to the next band is the least at one k-point, among the states within 0.1 eV of the edge.", "A density-of-states mass is that of one band with both spins which would hold as many carriers.", "The moments are held in their order, which a real crystal may have lost at 300 K. Another order, even of nearly the same energy, can halve or double a heavy mass.", "Values are capped at 50 mₑ. A heavier mass is only rough, and the interpolation's noise can make it far too light.", "Coordinates of k are in the reciprocal axes of the conventional cell.", "The remaining notes are on the crystal's structure and ground state.", "Without a U, the gap in r²SCAN+rVV10 of a compound with moments on an open d shell can be several times too narrow.", "r²SCAN+rVV10 can choose the wrong magnetic order, or give one to a crystal that really has none."], "caution": "Some of these results are doubtful; see the notes after them.", "structure": {"cell": {"a": 6.369, "b": 6.899, "c": 8.867, "alpha": 87.44, "beta": 79.42, "gamma": 82.73}, "sites": [["K", "2i", 0.2694, 0.771, 0.5036], ["K", "2i", 0.2952, 0.3304, 0.1346], ["Fe", "1a", 0, 0, 0], ["P", "2i", 0.1681, 0.2641, 0.7333], ["S", "2i", 0.1424, 0.8001, 0.1714], ["S", "2i", 0.2271, 0.5213, 0.8048], ["S", "2i", 0.231, 0.245, 0.5021], ["S", "2i", 0.3187, 0.0325, 0.8499]], "relaxed_in": "r²SCAN+rVV10", "starting_structure": "a calculated one from the Open Quantum Materials Database"}, "values": {"electron_mass_mₑ": 3.7, "electron_masses_by_direction_mₑ": {"at 25° from the normal to the bc plane": 1.8, "at 7° from [101]": 5.0, "at 2° from the normal to the ac plane": 20}, "electron_density_of_states_mass_mₑ": 2.7, "effective_density_of_conduction_states_at_300_K_per_cm3": 1.1e+20, "conduction_bottom_at": "zone-boundary point k = (0.5, 0, 0)", "distance_to_the_next_conduction_band_of_its_spin_eV": 0.76, "distance_to_the_conduction_bottom_of_the_other_spin_eV": 0.54, "hole_mass_mₑ": 12, "hole_masses_by_direction_mₑ": {"along b": 4.8, "at 3° from [10−1]": 35, "at 21° from [101]": "over 50"}, "hole_density_of_states_mass_mₑ": 6.5, "effective_density_of_valence_states_at_300_K_per_cm3": 4.2e+20, "valence_top_at": "zone-boundary point k = (0.5, 0, 0.5)", "distance_to_the_next_valence_band_of_its_spin_eV": 0.02, "distance_to_the_valence_top_of_the_other_spin_eV": 0.66}, "ground_state": {"method": "r²SCAN+rVV10", "program": "dft", "energy_above_hull_meV_per_atom": 39, "magnetic_order": "ferromagnetic", "kind_of_order_is_decided_in_this_method": false}, "notes_on_the_results": {"notes": ["Holes, whose edge lies at the zone-boundary point k = (0.5, 0, 0.5): 4.79 mₑ along b, 35.4 at 3° from [10−1] and 190 at 21° from [101], with a harmonic mean of 12.4. Their density-of-states mass, that of one band with both spins which would hold as many carriers as all their valleys do, is 6.49 mₑ. At the edge's own wavevector, the next band of its spin lies 0.20 eV lower. Among the states within 0.1 eV of the edge, that vertical distance falls to about 0.02 eV. The other spin's edge lies about 0.66 eV lower.", "The gap of these bands, 1.50 eV, is well under HSE06's, 3.11, but HSE06 can overstate the gaps of such compounds, so either may be the nearer.", "The remaining notes are on the crystal's structure and ground state.", "The magnetic order is undecided, since the lowest states are too close to rank with confidence.", "The gap depends on the order: in r²SCAN+rVV10 and on the same k-points, another state, with opposed spins and no net moment, has a gap that is 0.08 eV wider."], "on_the_method": {"known_error": "We have no test on magnets or on bands as narrow as its electrons' and holes', whose masses depend strongly on the functional, and whose real carriers often hop as small polarons."}}, "run_times": {"this_property": ["r²SCAN+rVV10 single point with band energies, 5 runs (15 atoms, 120 k-points, spin-polarised): from 55 s to 97 s (both of those: bands at 320 k-points) on 16 vCPUs (Intel Xeon), summing to 5.7 min.", "BoltzTraP2, band interpolation and Boltzmann transport (15 atoms, 3 bands, 448 irreducible k-points): 6 s on 4 vCPUs (AMD EPYC).", "Together these used 92 vCPU-minutes."]}}